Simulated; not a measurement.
{"title": "A matched pair for the selective deposition of Ga₂O₃: GaCl₃, with BuSH as the inhibitor, on Mo(110) and on SiO₂", "precursor": "GaCl₃ [gallium trichloride]", "inhibitor": "BuSH [butanethiol]", "co-reactant": "H₂O [water]", "series": ["Selective deposition: each precursor, after BuSH [butanethiol], on two surfaces. The first is bare Mo(110), and the second is amorphous SiO₂ with 4.1 OH per nm²"], "method": "Plane-wave PAW DFT, on periodic slabs. Learned potentials quenched any glass and proposed the poses and paths, and r²SCAN+rVV10 refined the lowest, so it gives the structures, bond lengths and charges. The other functionals' energies are single points on those structures, with hybrids only where the slab has a gap. A lower pose or path may exist, and only a few sorts of first reaction were searched. On a layer those were up to three sorts at what is left of the surface, and one attack on the inhibitor.", "known_errors": "Such calculations failed our test of whether they predict a measured selectivity. A kinetic rule, which we fixed beforehand, turned their energies into a call of growth on one surface, on the other, or with no selectivity. It was right for 22 of 50 published cases (44%), where always saying “no selectivity” is right for 25. Of the 25 selective cases it got 6 and had 3 backwards, and it called 9 of the other 25 selective. Where all the functionals agreed it was right for 19 of 38. On 24 further cases it got 11, as does that same guess. This tests the slabs, the energies and that rule together, and says nothing of any one energy's accuracy. The simpler comparisons of rates that are given here weren't tested themselves, and neither they nor the methods' agreement should be read as a forecast of whether or where a film grows. Each surface is one small, ideal patch, which is taken to stay as it is. A rate is that of the most reactive site that was found, however scarce, so a face with few such sites can seem as reactive as one with many. Steps, grain boundaries, dirt, later reactions, the precursor's decomposition in the gas and the growth of nuclei are left out, so a ratio of first steps' rates isn't a film's selectivity. This method's transition states missed our check against measurements: r²SCAN+rVV10 put 18 of 19, mostly of small molecules on silicon and metals, lower against the gas than experiments do, and was off by 0.38 eV on average (76% of their mean size, or 3.7 decades in a rate at 250 °C), and rev-vdW-DF2 by 0.30 eV (59%). A second check judged r²SCAN+rVV10's mean errors by pass marks that we fixed beforehand. Its measurements are mostly of small molecules, and its desorptions mostly of weakly bound ones, near 200 K. The 55 free-energy barriers to desorption from metals were 22% off, mostly too high, which passes, but is no better than guessing one value for all (rev-vdW-DF2 was 30% off, mostly too low, and misses). Without Au and Ag r²SCAN+rVV10's error is 32%, which would miss. The 31 on bare oxides and graphite were 18% off, which passes (rev-vdW-DF2 was 29% off, and misses). The 20 prefactors of desorption were 1.5 decades off, mostly too high, which only just passes, but is no better than guessing one value for all. The 16 free-energy barriers to a first reaction on metals were 26% off, mostly too low, which misses (rev-vdW-DF2 was 26% off, mostly too low, and misses). The 14 free-energy barriers to a layer's decomposition on metals were 51% off, mostly too high, which misses, and is no better than guessing one value for all (rev-vdW-DF2 was 50% off, and misses). The worst was four times too high, in a perfect layer that left its fragments no free site, and 3 more layers gave no value. The 10 chances that a precursor reacts at a collision were 4.2 decades off, too high in 8, which misses, and is no better than guessing one value for all (rev-vdW-DF2 was 4.0 decades off, too high in 8, and misses). About half of those references are our estimates from the dose that saturates a face, whereas the calculation is for its best site. The 12 chances that H₂ or CH₄ reacts at a collision with a metal were 1.6 decades off, too high in 12, which passes (rev-vdW-DF2 was 1.0 decades off, too high in 10, and passes). The 43 full layers' densities were 27% off, which misses. On metals the outcome was right for 42 of 43 molecules that react on heating, and 18 of 27 that leave whole, which misses. Another 5 of its slowest cases hadn't ended. No rate was checked for a precursor of Mo, Ru or Hf, on a native oxide, or for any precursor on a layer. The SiO₂ slab isn't in its lowest form. The values here count from the slab as it was prepared, unless they say otherwise.", "definitions": "Energies are electronic ones, in eV, with no zero-point term. A binding energy, a top and a reaction energy count from the surface and the molecule apart, and are negative where they lie lower. A reaction's top is its highest saddle, or what stands in for one, and its products may lie higher still. Its barrier is that top above the whole molecule's bound state, as it's given. No barrier was searched between that state and the gas or a path's start, so the desorption barrier is taken as the binding's size. A reaction's values are those of the site where its path was followed, and its product may lie lower at another. A table of the fastest reaction's rates takes each method's own fastest at each temperature. But on a layer each reaction's way in from the gas was followed too, and gives the top where it's the harder step. A layer's loss counts from the intact layer, with any co-reactant apart. It's that of one of the better-held molecules, so a weaker one may go sooner, and the last ones later. A method that has no value for it is given r²SCAN+rVV10's in the fates. Those and the uptakes are a freshly dosed layer's, before any co-reactant. A star marks what is bound to the surface, and ·H a molecule or ligand that has taken up a hydrogen.", "rates": {"about": "Rates are by transition-state theory, from each named method's energies on r²SCAN+rVV10's structures, with a value for each temperature. The spread is the range of the methods' logarithms. rev-vdW-DF2 and optB88-vdW are close kin, so their agreement shows little. Gases are ideal, with their translation, rigid rotation, symmetry number and spin. Calculated vibrations are r²SCAN+rVV10's harmonic ones, of the whole molecule and of the surface's light atoms that it engages. A small imaginary one counts as real, and any under 50 cm⁻¹ is raised to that. Vibrations from the clean face are r²SCAN+rVV10's harmonic ones for the same sort of state without the inhibitor, so they leave out any entropy that crowding takes. Estimated vibrations come from a rule of ours, which turns a gas's rigid motions into soft vibrations and is fitted to calculated ones, so their prefactors are only typical ones. On 919 calculated states, most of them outside that fit, it misses the free energy's thermal part by 12% on average (about 13-fold in a rate at 280 °C), and by far more with bulky ligands, so it's shifted to match a like calculated state where there is one. Every site is taken to cover 0.2 nm², to match the calculated one, to ignore its neighbours and to trap each molecule that strikes it while it's empty. Desorption follows from that by detailed balance. “At once” marks a constant over kT/h, about 10¹³ s⁻¹, where this theory fails and no spread is given. A reaction's rate is how fast an unreacted site is converted for good, if that were its only reaction. A product can fall back until its by-product leaves, or until a further step uses it up, which is assumed to take a second. Only the time that a site spends unreacted is counted, so a rate can exceed that step's. A layer's group that leaves as a molecule counts as lost only once it's in the gas. An H atom that splits off an arriving molecule on a metal is assumed not to return. The rate includes the wait for a molecule, so it can't exceed the collisions, and methods that all reach that limit may still differ on the barrier. Tunnelling, other conformers and a weakly bound molecule's free gliding are left out, so the spread isn't the whole error. These are single steps on an ideal face, and not rates of growth.", "celsius": [150, 250, 350], "pressures_Pa": {"precursor": 10, "inhibitor": 100, "co-reactant": 100}}, "surfaces": {"Mo(110)": {"is": "bare Mo(110)", "work_function_eV": {"r²SCAN+rVV10": 4.74}}, "SiO₂": {"is": "amorphous SiO₂ with 4.1 OH per nm²", "note": "This is one patch of 1.5 nm² of one glass, whose sites differ from each other and from other patches'. It has strained small rings, and hollows about 5 Å deep.", "slab's_band_edges_from_the_vacuum_eV": {"r²SCAN+rVV10": {"highest_filled": -8.15, "lowest_empty": -1.93}, "HSE06-D3(BJ)": {"highest_filled": -9.09, "lowest_empty": -1.75}}}}, "precursor_on_the_clean_surfaces": {"Mo(110)": {"cell": "1.12 nm², 64 atoms before the gas, 3×3 k-points and 510 eV", "doubts": ["Some of these results are doubtful; see the notes after them."], "whole_molecule": "No adsorbed state in which it stays whole is given.", "fastest_reaction_by_r²SCAN+rVV10_at_250_C": {"equation": "GaCl₃ → Ga* + Cl* + Cl* + Cl*, in which further bonds part too", "doubts": ["Some of these results are doubtful; see the notes after them."], "sort": "scission of its Ga–Cl bond", "bader_charge_of_the_gas's_atoms_at_its_end_e": -1.85, "reaction_energy_eV": {"r²SCAN+rVV10": -5.3, "rev-vdW-DF2": -5.1, "optB88-vdW": -5.03, "spread": "0.27 eV (5%)"}, "vibrations": "calculated", "notes_on_the_results": {"doubts": ["No barrier was found on the path to its product, so its rate is an upper limit.", "In its product's settled form a further bond (Ga–Cl) is 38% longer than in the gas, and so has all but parted.", "Bonds other than its own changed too, and the energies include that.", "Its reaction energy is that of a lower form of the product, to which no way was calculated."]}}, "notes_on_the_results": {"doubts": ["No bound state of the whole molecule was found, as the poses that DFT relaxed reacted.", "The search for poses also met a reacted state (GaCl₃ → Ga* + Cl* + Cl* + Cl*) at about -5.8 eV in r²SCAN+rVV10, below the bound molecule and every product on the surface that is given. No path to it is given, so the molecule may be held more firmly than these values and rates suggest."]}}, "SiO₂": {"cell": "1.45 nm², 101 atoms before the gas, 1×1 k-points and 540 eV", "whole_molecule": {"held_by": "1 bond between its Ga and the face's O and 1 hydrogen bond between its Cl and the face's H", "shortest_distances_Å": {"its Ga to the face's O": 1.99, "its Cl to the face's H": 2.29}, "its_most_stretched_bond": "Ga–Cl, by 4%", "bader_charge_of_the_bound_molecule_e": -0.07, "binding_energy_eV": {"r²SCAN+rVV10": -1.38, "rev-vdW-DF2": -1.14, "optB88-vdW": -1.25, "HSE06-D3(BJ)": -1.35, "ωB97M-V": -1.32, "spread": "0.24 eV (17%)"}, "vibrations": "calculated", "desorption": {"log10_prefactor_per_second_at_250_C": 16.9, "log10_rate_constant_per_second": {"r²SCAN+rVV10": [1.5, 4.5, 6.5], "rev-vdW-DF2": [4.4, 6.8, 8.4], "optB88-vdW": [3.0, 5.7, 7.5], "HSE06-D3(BJ)": [1.8, 4.7, 6.7], "ωB97M-V": [2.2, 5.1, 7.0], "spread": [2.9, 2.3, 1.9]}}}, "fastest_reaction_by_r²SCAN+rVV10_at_250_C": {"equation": "O–H* + GaCl₃ → O–GaCl₂* + HCl", "sort": "exchange of its Cl with the face's O–H", "lengths_at_its_top_Å": {"O–H, parting": 1.38, "H–Cl, forming": 1.42, "Ga–O, forming": 1.86}, "reaction_energy_with_the_by_product_in_the_gas_eV": {"r²SCAN+rVV10": -0.2, "rev-vdW-DF2": -0.03, "optB88-vdW": -0.12, "HSE06-D3(BJ)": -0.16, "ωB97M-V": -0.19, "spread": "0.17 eV (85%)"}, "desorption_barrier_of_the_by_product_eV": {"r²SCAN+rVV10": 0.4, "rev-vdW-DF2": 0.33, "optB88-vdW": 0.37, "HSE06-D3(BJ)": 0.34, "ωB97M-V": 0.3, "spread": "0.10 eV (25%)"}, "vibrations": "calculated", "log10_prefactor_per_second_at_250_C": 11.9}}}, "inhibitor_on_the_clean_surfaces": {"Mo(110)": {"cell": "1.12 nm², 64 atoms before the gas, 3×3 k-points and 510 eV", "whole_molecule": {"held_by": "2 bonds between its S and the face's Mo", "shortest_distances_Å": {"its S to the face's Mo": 2.42}, "bader_charge_of_the_bound_molecule_e": -0.24, "binding_energy_eV": {"r²SCAN+rVV10": -2.05, "rev-vdW-DF2": -1.85, "optB88-vdW": -1.84, "spread": "0.21 eV (10%)"}, "vibrations": "calculated", "desorption": {"log10_prefactor_per_second_at_250_C": 18.1, "log10_rate_constant_per_second": {"r²SCAN+rVV10": [-5.5, -0.9, 2.1], "rev-vdW-DF2": [-3.1, 1.0, 3.7], "optB88-vdW": [-2.9, 1.1, 3.8], "spread": [2.6, 2.0, 1.7]}}}, "fastest_reaction_by_r²SCAN+rVV10_at_250_C": {"equation": "BuSH → SBu* + H*, by S–H scission", "sort": "scission of its S–H bond", "lengths_at_its_top_Å": {"S–H, parting": 1.41}, "bader_charge_of_the_gas's_atoms_at_its_end_e": -1.1, "vibrations": "calculated", "log10_prefactor_per_second_at_250_C": 12.3}, "other_reactions": [{"equation": "BuSH → C₄H₉S* + H*"}, {"equation": "BuSH → C₄H₉S* + H*, by C–H scission"}]}, "SiO₂": {"cell": "1.45 nm², 101 atoms before the gas, 1×1 k-points and 540 eV", "whole_molecule": {"held_by": "2 hydrogen bonds between its S and the face's H", "shortest_distances_Å": {"its S to the face's H": 2.17}, "bader_charge_of_the_bound_molecule_e": 0.09, "binding_energy_eV": {"r²SCAN+rVV10": -0.94, "rev-vdW-DF2": -0.9, "optB88-vdW": -1.14, "HSE06-D3(BJ)": -1.03, "ωB97M-V": -0.94, "spread": "0.24 eV (26%)"}, "vibrations": "calculated", "desorption": {"log10_prefactor_per_second_at_250_C": 17.4, "log10_rate_constant_per_second": {"r²SCAN+rVV10": [7.6, 9.5, 10.8], "rev-vdW-DF2": [8.1, 9.9, 11.1], "optB88-vdW": [5.2, 7.5, 9.1], "HSE06-D3(BJ)": [6.5, 8.6, 10.0], "ωB97M-V": [7.6, 9.5, 10.8], "spread": [2.9, 2.4, 2.0]}}}, "fastest_reaction_by_r²SCAN+rVV10_at_250_C": {"equation": "OH* + BuSH → SBu* + H₂O", "sort": "condensation of its S–H with the face's O–H group", "lengths_at_its_top_Å": {"S–H, parting": 1.68, "Si–O, parting": 1.74, "H–O, forming": 1.16, "Si–S, forming": 2.47}, "desorption_barrier_of_the_by_product_eV": {"r²SCAN+rVV10": 0.2, "rev-vdW-DF2": 0.06, "optB88-vdW": 0.13, "HSE06-D3(BJ)": 0.06, "ωB97M-V": 0.17, "spread": "0.14 eV (70%)"}, "vibrations": "calculated", "log10_prefactor_per_second_at_250_C": 11.9}, "other_reactions": [{"equation": "BuSH → SBu* + H*, by S–H scission, opening one of the face's Si–O bonds", "notes_on_the_results": {"doubts": ["At 250 °C its product mostly falls back.", "A path with a saddle 0.12 eV lower was passed over, for its poorer product or its other stages."]}}]}}, "inhibitor_layers": {"Mo(110)": {"form": "a layer of C₄H₉S from BuSH, held by S–Mo bonds (BuSH → C₄H₉S* + ½ H₂)", "molecules_in_the_cell": 9, "molecules_per_nm2": 5.9, "height_Å": 7.8, "bonds_to_the_face": {"S–Mo": {"for_each_molecule": 3.0, "mean_Å": 2.52}}, "share_of_the_face_hidden_from_above": 1.0, "widest_opening_from_above_Å": 0.0, "widest_opening_with_one_missing_Å": 0.5, "energy_of_adding_the_first_eV": {"r²SCAN+rVV10": -3.02, "rev-vdW-DF2": -2.81, "optB88-vdW": -2.8, "spread": "0.22 eV (7%)"}, "loss_by_heat": {"equation": "C₄H₉S* → C₄H₉* + S*", "doubts": ["Some of these results are doubtful; see the notes after them."], "reaction_energy_eV": {"r²SCAN+rVV10": -0.21, "rev-vdW-DF2": -0.24, "optB88-vdW": -0.14, "spread": "0.10 eV (48%)"}, "vibrations": "calculated and estimated", "notes_on_the_results": {"doubts": ["By r²SCAN+rVV10 at 250 °C its product mostly falls back, so its rate of crossing is an upper limit on its decomposing by this path.", "In C₄H₉S* → C₄H₉* + S* nothing was followed to the gas. Its products were reached by no joined path, and may still lie far above their lowest places. So the molecule may decompose nearly as fast as it crosses that top.", "Its reaction energy is that of a lower form of the product, to which no way was calculated.", "The layer is crowded, in that its weakest molecule gains 0.7 eV less than a lone one in r²SCAN+rVV10. Any one molecule's loss can relieve that, so a fast loss may only thin the layer."]}}, "loss_by_H₂O": {"equation": "C₄H₉S* + H₂O → BuSH + OH*", "doubts": ["Some of these results are doubtful; see the notes after them."], "note": "In r²SCAN+rVV10 its top is crossed far faster than this, and the rate is set by the escape of what leaves.", "reaction_energy_with_the_by_product_adsorbed_eV": {"r²SCAN+rVV10": 0.27, "rev-vdW-DF2": 0.34, "optB88-vdW": 0.27, "spread": "0.07 eV (26%)"}, "reaction_energy_with_the_by_product_in_the_gas_eV": {"r²SCAN+rVV10": 1.65, "rev-vdW-DF2": 1.54, "optB88-vdW": 1.65, "spread": "0.11 eV (7%)"}, "vibrations": "calculated", "log10_rate_per_molecule_per_second": {"r²SCAN+rVV10": [-10.8, -7.2, -4.8], "rev-vdW-DF2": [-9.4, -6.1, -3.9], "optB88-vdW": [-10.8, -7.2, -4.8], "spread": [1.4, 1.1, 0.9]}, "notes_on_the_results": {"doubts": ["A stretch of its way has no located saddle, and a higher one may lie there.", "This is of H₂O's binding. No bound state of the whole molecule was found.", "The layer is crowded, in that its weakest molecule gains 0.7 eV less than a lone one in r²SCAN+rVV10. Any one molecule's loss can relieve that, so a fast loss may only thin the layer."]}}}, "SiO₂": {"form": "a layer of C₄H₉S from BuSH, held by S–Si bonds, in place of some of the face's OH (BuSH + OH* → C₄H₉S* + H₂O)", "molecules_in_the_cell": 5, "molecules_per_nm2": 3.4, "height_Å": 3.5, "bonds_to_the_face": {"S–Si": {"for_each_molecule": 1.0, "mean_Å": 2.11}}, "share_of_the_face_hidden_from_above": 0.94, "widest_opening_from_above_Å": 1.6, "widest_opening_with_one_missing_Å": 2.4, "face's_protons_left_in_the_cell": {"O–H": 1}, "energy_of_adding_the_first_eV": {"r²SCAN+rVV10": 0.24, "rev-vdW-DF2": 0.19, "optB88-vdW": 0.06, "HSE06-D3(BJ)": 0.06, "ωB97M-V": 0.2, "spread": "0.18 eV (75%)"}, "notes_on_the_results": {"doubts": ["By r²SCAN+rVV10 this form wouldn't be taken up in 100 s at 100 Pa and then stay for a second, between 100 and 300 °C, so the layer may not form.", "At 200 °C, with the inhibitor at 100 Pa and what it gives off at 0.1 Pa, this layer's free energy is about 1.7 eV a cell above that of the clean face, by r²SCAN+rVV10 and a lone molecule's thermal terms. So it would fill only with more of the inhibitor, or less of that gas."]}}}, "precursor_on_a_full_layer": {"Mo(110)": {"note": "These take the layer as given, though r²SCAN+rVV10 doesn't show it to stay at 150 or 250 or 350 °C.", "cell": "1.54 nm², with 214 atoms in the slab and its layer, 2×2 k-points and a cutoff of 510 eV", "whole_molecule": {"held_by": "no bond or hydrogen bond, going by distances", "shortest_distances_Å": {"its Ga to an inhibitor's H": 2.33}, "height_of_its_Ga_above_the_undisturbed_layer's_highest_heavy_atom_Å": 2.5, "bader_charge_of_the_bound_molecule_e": -0.04, "binding_energy_eV": {"r²SCAN+rVV10": -0.44, "rev-vdW-DF2": -0.35, "optB88-vdW": -0.5, "spread": "0.15 eV (34%)"}, "vibrations": "estimated", "desorption": {"log10_rate_constant_per_second": {"r²SCAN+rVV10": [12.3, "at once", "at once"], "rev-vdW-DF2": ["at once", "at once", "at once"], "optB88-vdW": [11.6, 12.5, 13.1]}}}}, "SiO₂": "It wasn't calculated, since this layer isn't shown to stay at any of these temperatures, by any of the methods."}, "precursor_on_a_layer_with_one_molecule_missing": {"Mo(110)": {"note": "These take the layer as given, though r²SCAN+rVV10 doesn't show it to stay at 150 or 250 or 350 °C.", "cell": "1.54 nm², with 200 atoms in the slab and its layer, 2×2 k-points and a cutoff of 510 eV", "whole_molecule": {"held_by": "no bond or hydrogen bond, going by distances", "shortest_distances_Å": {"its Ga to an inhibitor's H": 2.1}, "height_of_its_Ga_above_the_undisturbed_layer's_highest_heavy_atom_Å": 1.7, "bader_charge_of_the_bound_molecule_e": -0.08, "binding_energy_eV": {"r²SCAN+rVV10": -0.38, "rev-vdW-DF2": -0.36, "optB88-vdW": -0.54, "spread": "0.18 eV (47%)"}, "vibrations": "estimated", "desorption": {"log10_rate_constant_per_second": {"r²SCAN+rVV10": ["at once", "at once", "at once"], "rev-vdW-DF2": ["at once", "at once", "at once"], "optB88-vdW": [11.1, 12.1, 12.7]}}}, "fastest_reaction_by_r²SCAN+rVV10_at_250_C": {"doubts": ["Its top is a structure with the whole precursor held where its way in between the inhibitors was hardest in the learned potential.", "Some of these results are doubtful; see the notes after them."], "sort": "scission of its Ga–Cl bond", "reaction_energy_eV": {"r²SCAN+rVV10": -3.23, "rev-vdW-DF2": -2.99, "optB88-vdW": -2.93, "spread": "0.30 eV (9%)"}, "vibrations": "from the clean face and estimated", "notes_on_the_results": {"doubts": ["A constrained structure stands in for its transition state, so its rate is rough.", "The search moved inhibitors by up to 2.3 Å across the face, and the energies include that. No barrier to those moves was calculated, so the layer may block more than this shows.", "Other bonds changed too, or an inhibitor was pushed up, and the energies include that."]}}, "other_reactions": [{"doubts": ["Some of these results are doubtful; see the notes after them."], "r²SCAN+rVV10": {"reaction_energy_eV": -2.89}, "notes_on_the_results": {"doubts": ["Its top is a constrained structure, and no saddle.", "Its top is a structure with the whole precursor held where its way in between the inhibitors was hardest in the learned potential. That top, and so the barrier, are those of getting in between the inhibitors, and not of the change in bonds.", "Other bonds changed too, or an inhibitor was pushed up, and the energies include that."]}}]}, "SiO₂": "It wasn't calculated, since this layer isn't shown to stay at any of these temperatures, by any of the methods."}, "comparison": {"about": "These are calculated steps on ideal slabs, and no forecast of whether or where a film grows, even where the methods agree. A rule that we built on such steps called 22 of 50 published cases of selective deposition rightly (44%), where always saying “no selectivity” gets 25. What follows comes from the same states as the rates above. The precursor's uptake is how often an empty site gains it for at least a second. Where the bound molecule stays that long, every collision is assumed to count, less any that a calculated saddle before that state turns back. Otherwise it's the collisions times the chance of its likeliest reaction that leaves its central atom there. It has a range where a product can fall back or carry that atom off, or where the whole molecule, if it ignored its neighbours, would fill most sites but leaves within a second, as the further step that uses that state up takes a second or no time. Where r²SCAN+rVV10 has a by-product leave within that second, its calculated exit is the further step, and gives no range. By our own criterion the inhibitor stays where a lone molecule takes the layer's form within 100 s at 100 Pa, and then can't return to the gas within a second. A form that loses an H to a metal, or an acidic one to a bare metallic nitride's N or a metal's adsorbed O (whose hop to the metal is assumed), stays instead unless it's over 0.2 eV uphill in free energy, with that H adsorbed or gone as H₂ at 0.1 Pa, and always where we lack the H's energy. The layer is then taken to be complete, unless heat removes one of its molecules, or takes one over the top of a scission on a metal (other than a β hydrogen's), within a second, which may only thin it, and the precursor then has no rate. Nor has it where a form that wouldn't last crosses such a top, or loses one of two fragments other than H, sooner than it returns to the gas. Otherwise, where no form stays the surface is taken to be clean, though a few molecules may still break there, and where only another form does, whose layer wasn't calculated, the precursor has no rate. A layer is full by our own cut-off on what a further molecule gains, and a missing molecule's site is as it was before the inhibitor came. Further bonds, cross-links and reactions of a molecule's leftover ligands are left out, and only a few sorts of loss were searched. A form that has given off a by-product is assumed not to return, though on a hydroxylated oxide it might, by taking a neighbouring OH's proton.", "the_inhibitor's_fate": {"Mo(110)": {"r²SCAN+rVV10": ["thins or decomposes", "thins or decomposes", "thins or decomposes"], "rev-vdW-DF2": ["thins or decomposes", "thins or decomposes", "thins or decomposes"], "optB88-vdW": ["thins or decomposes", "thins or decomposes", "thins or decomposes"]}, "SiO₂": {"r²SCAN+rVV10": ["reacts too slowly to stay", "reacts too slowly to stay", "reacts too slowly to stay"], "rev-vdW-DF2": ["reacts too slowly to stay", "reacts too slowly to stay", "reacts too slowly to stay"], "optB88-vdW": ["reacts too slowly to stay", "reacts too slowly to stay", "reacts too slowly to stay"], "HSE06-D3(BJ)": ["reacts too slowly to stay", "reacts too slowly to stay", "reacts too slowly to stay"], "ωB97M-V": ["reacts too slowly to stay", "reacts too slowly to stay", "reacts too slowly to stay"]}}, "log10_of_the_precursor's_uptake_on_Mo(110)_over_that_on_SiO₂": {"without the inhibitor": {"r²SCAN+rVV10": [0.0, 0.1, 0.4], "rev-vdW-DF2": [1.0, 1.5, 2.0], "optB88-vdW": [0.2, 0.6, 1.2], "spread": [1.0, 1.4, 1.6]}}, "at_250_C": {"without the inhibitor": "By r²SCAN+rVV10, on Mo(110) the precursor is taken up by reacting (GaCl₃ → Ga* + Cl* + Cl* + Cl*, in which further bonds part too), at about 10^4 s⁻¹. On Mo(110) DFT didn't search for a barrier on the way to that path's start, so the rate may be too high. On SiO₂ the precursor is taken up by reacting (O–H* + GaCl₃ → O–GaCl₂* + HCl), at about 10^4 s⁻¹. Its calculated uptake is within tenfold on the two by r²SCAN+rVV10 and optB88-vdW, but at least tenfold faster on Mo(110) by rev-vdW-DF2. It's over 1 s⁻¹ on both by all 3 methods."}}, "run_times": {"about": "Measured hours of all the calculations that this pair draws on, most of which other records share. A card is a GPU.", "programs": ["dft", "dft", "PET-MAD-S 1.6.0", "simple-dftd3 1.7"], "r²SCAN+rVV10": {"core_hours": 1226.44}, "rev-vdW-DF2": {"core_hours": 230.71}, "optB88-vdW": {"core_hours": 246.94}, "HSE06-D3(BJ)": {"core_hours": 11.71, "card_hours": 0.09}, "ωB97M-V": {"core_hours": 16.68, "card_hours": 0.16}, "searches, and other runs": {"core_hours": 645.3, "card_hours": 0.2}}}